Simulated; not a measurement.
{"formula": "AcAgSeS", "space_group": "R-3m", "property": "spin–orbit splittings at the band edges", "method": {"name": "r²SCAN with spin–orbit coupling", "program": "dft", "known_error": "In our tests on 11 semiconductors with no atom heavier than tellurium, r²SCAN's split-off energies were typically 5% under the measured ones (in Carrier and Wei, arXiv:cond-mat/0403409), while its gaps are usually too narrow, and its spin splittings have had only one test against measurement (Sakano et al., arXiv:1205.3005)."}, "notes": ["The bands, and so the gap, were made self-consistent with spin–orbit coupling, with no atom moved.", "The crystal has an inversion, which with time reversal keeps every level twofold, so no band's spins are split.", "The remaining notes are on the crystal's structure and ground state.", "r²SCAN+rVV10 puts Cu's and Ag's filled d levels too high, so such a compound's gap is typically 0.6 to 1.1 eV too narrow, and can close."], "values": {"r²SCAN_gap_without_the_coupling_eV": 1.87, "r²SCAN_gap_with_the_coupling_eV": 1.82, "valence_top_at": "Γ", "conduction_bottom_at": "Γ", "valence_spin_splitting_meV": 0, "valence_spin_splitting_coefficient_α_eV_Å": 0, "conduction_spin_splitting_meV": 0, "conduction_spin_splitting_coefficient_α_eV_Å": 0}, "structure": {"cell": {"a": 4.703, "c": 33.836}, "sites": [["Ag", "6c", 0, 0, 0.1949], ["Ac", "6c", 0, 0, 0.3921], ["Se", "6c", 0, 0, 0.1147], ["S", "6c", 0, 0, 0.3022]], "relaxed_in": "r²SCAN+rVV10", "starting_structure": "a calculated one from the Alexandria database"}, "ground_state": {"method": "r²SCAN+rVV10", "program": "dft", "energy_above_hull_meV_per_atom": 64, "magnetic_order": "none"}, "notes_on_the_results": {"notes": ["Without the coupling, neither edge is a threefold level that lies clear of the other bands, so no split-off energy is given."]}, "run_times": {"this_property": ["r²SCAN single point, 2 runs (8 atoms): 10 s (49 k-points) and 30 s (242 k-points) on 4 vCPUs (Intel Xeon).", "r²SCAN single point with band energies, 2 runs (8 atoms, 49 k-points): 20 s (bands at 20 k-points) and 26 s (bands at 57 k-points) on 4 vCPUs (Intel Xeon).", "r²SCAN+SOC single point with band energies (8 atoms, 49 k-points, with a search for the band edges over many further k-points): 88 s on 16 vCPUs (Intel Xeon).", "Together these used 29 vCPU-minutes."]}}